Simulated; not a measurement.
{"material": "amorphous Sb₅₇Te₄₃", "nominal_atomic_percent": {"Sb": 57.0, "Te": 43.0}, "how_its_cells_were_made": "A learned potential (a NEP) cooled 6 melts of about 100 atoms (starting temperature 1200 K) at 0.7 to 6.3 K/ps, under 0.3 GPa, and another, PET-MAD, annealed them. VASP, in r²SCAN+rVV10 without spin, then relaxed each glass's atoms and volume at 0 K. The melts were cooled under a load, which was chosen to bring six trial glasses near their measured densities. So fast a quench leaves more disorder than a real glass has, and the composition may really crystallise or unmix.", "cells": 6, "density": {"method": "The volume that VASP's r²SCAN+rVV10 gave after the learned potential's quench.", "known_error": "It was about 4% under the measured density in 32 chalcogenide glasses and films.", "g_per_cm3": 6.0}, "thermal_conductivity": {"method": "Calculated by the harmonic theory of Allen and Feldman, in r²SCAN+rVV10 without spin, by our plane-wave PAW DFT code. That relaxed each cell's atoms again at its volume, to 0.003 eV/Å, and found its force constants by perturbation theory, at 300 eV and Γ. They were interpolated to 4×4×4 wavevectors. The long-ranged forces of the Born charges are left out in every cell, where the filled and empty levels at that k-point, which may be a defect's, lie within 0.5 eV, and the levels there are smeared by 0.05 eV. A mode's diffusivity sums its couplings to the others by the heat flux, and we gave that sum's delta function a Gaussian's standard deviation of 0.26 to 0.28 meV, which is four spacings of the lower half of the modes. The modes have Bose–Einstein statistics, and the structure is frozen at every temperature. Anharmonicity, the long free paths of sound waves, any electrons' heat and a film's interfaces are left out.", "known_error": "It usually reads low, and it failed its check on changes. For about 35 chalcogenide glasses and films at room temperature, it gave a median of about 0.75 of the measured value, and 0.6 to 1.15 for eight in ten. Most bulk selenides read about 0.7, as did Ge₂Sb₂Te₅, the best-measured film, while one laboratory's films and two Te-rich glasses mostly read high. It followed the changes among bulk Ge–Ga–Se glasses, but among like tellurides it did worse than assuming none. Other temperatures are unchecked, and many such glasses soften or crystallise below 600 K.", "numerical_tests": "In tests on about ten chalcogenide cells, another k-point moved the value at 300 K by up to 4%, and the recommended 500 eV by about 1% at most. Leaving out the Born charges' forces lowered it by 2 to 6%. VASP's force constants, with our own sum, gave 7% more in one cell. Twice the atoms moved GeSe₂'s by −1 ± 3%.", "cautions": ["Some of these results are doubtful; see the notes after them."], "at_300_k_w_per_m_k": 0.169, "its_standard_error_over_the_cells": 0.006, "by_cell_at_300_k_w_per_m_k": {"1": 0.19, "2": 0.165, "3": 0.171, "4": 0.147, "5": 0.174, "6": 0.166}, "thermal_diffusivity_at_300_k_mm2_per_s": 0.143, "by_temperature_w_per_m_k": {"100 K": 0.158, "150 K": 0.164, "200 K": 0.167, "250 K": 0.168, "300 K": 0.169, "400 K": 0.169, "500 K": 0.17, "600 K": 0.17}, "notes_on_the_results": {"cautions": ["In cells 1, 3 and 4, some interpolated modes away from Γ are imaginary, and are left out.", "In cell 1, halving or doubling the Gaussian changes the value at 300 K by 20%.", "In cell 1, halving or doubling the Gaussian changes the value at 100 K by 22%."]}}, "minimum_thermal_conductivity": {"method": "Cahill and Pohl's formula, for comparison, with the speeds of sound from Voigt's averages of VASP's r²SCAN+rVV10 elastic constants. For those a learned potential proposed how the ions follow a strain.", "known_error": "It reads high. For about 35 chalcogenides, the value at 300 K was a median 1.3 times the measured one, and 1.1 to 2.1 for eight in ten. Such cells' Young's moduli average about 14% under the measured ones, so the speeds are probably a little low.", "longitudinal_and_transverse_speeds_km_per_s": [2.31, 1.25], "at_300_k_w_per_m_k": 0.25, "at_high_temperature_w_per_m_k": 0.25}, "thermodynamics": {"method": "Our harmonic sums over the same r²SCAN+rVV10 modes of our DFT code, at constant volume.", "known_error": "They weren't checked against measurements. They leave out anharmonicity, expansion, the glass transition and the configurational entropy.", "heat_capacity_j_per_g_k": {"100 K": 0.17, "150 K": 0.185, "200 K": 0.192, "250 K": 0.195, "300 K": 0.197, "400 K": 0.198, "500 K": 0.199, "600 K": 0.2}, "vibrational_entropy_at_300_k_j_per_k_and_mole_of_atoms": 50.1, "zero_point_energy_mev_per_atom": 17.0}, "vibrations": {"method": "Our sums over the same harmonic r²SCAN+rVV10 modes and Allen–Feldman diffusivities of our DFT code, with the cells pooled. A participation ratio is 1 where all atoms share a mode's energy equally.", "known_error": "They weren't checked against measurements. In four cells of various glasses, VASP's wavenumbers agreed within about 5 cm⁻¹ (root mean square). So small a cell describes the lowest band poorly, and overstates a localised mode's participation ratio.", "columns": ["per cent of the modes", "their mean diffusivity in mm²/s", "per cent of the conductivity at 300 K", "their mean participation ratio at Γ"], "by_wavenumber_per_cm": {"0 to 20": [3.3, 0.584, 14.0, 0.41], "20 to 40": [12.7, 0.285, 25.9, 0.52], "40 to 60": [17.4, 0.201, 24.8, 0.52], "60 to 80": [15.3, 0.147, 15.9, 0.45], "80 to 100": [9.0, 0.084, 5.3, 0.28], "100 to 120": [7.1, 0.054, 2.6, 0.18], "120 to 140": [11.1, 0.057, 4.4, 0.27], "140 to 160": [16.6, 0.051, 5.8, 0.31], "160 to 180": [7.5, 0.025, 1.3, 0.18], "180 to 200": [0.1, 0.0, 0.0, 0.02]}}, "notes_on_the_results": {"remarks": ["5 of the 6 melts showed Bragg peaks at first, and ended amorphous only when cooled again, faster."]}, "run_times": ["r²SCAN+rVV10 relaxation, perturbation theory and Allen–Feldman sums in our DFT code, 6 runs (98 to 102 atoms): 2,772 to 3,618 s each on 16 vCPUs (AMD EPYC)."]}